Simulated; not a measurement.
{"material": "amorphous SiO₂/largely crystalline HfO₂ with an oxide layer of 50% Be and 50% P, at 3.6×10¹⁴ cations/cm²", "family": "thinner and thicker dipole layers between amorphous silica and largely crystalline hafnia", "design": {"dopant": "P", "codopant": "Be", "share": 50, "cations": 4}, "added_cations_1e14_per_cm2": {"Be": 1.81, "P": 1.81}, "method": "Learned potentials made this structure. NEP89 quenched the two films, and PET-MAD relaxed them, and then, with every mass set to 25 u, melted the middle of the stack at 5000 K, held it at 3200 K for 4.5 ps, cooled it to 1400 K in 9 ps and then to 100 K, and relaxed it. r²SCAN at 500 eV (PAW, Γ point, dipole correction) then relaxed it for up to 12 steps, towards 0.12 eV/Å. Atoms tagged 0 stayed where the potentials put them, and those tagged 2 moved as one body. The undoped stacks' and crystalline oxides' values were calculated beforehand in the DFT code, with the same PAW files. A threshold shift is the vacuum step of a blank, which is the same stack with a layer of HfO₂, less this stack's. In trials with P alone, at eight cations a cell, no chain of bonds joined the silica to the hafnia in 3 of 16 cells. The shift of such a cell is that of two separate faces with the oxide between them, and not of a bonded gate stack. The blank's layer has as many cations as this one. What HSE06 adds to the blank is taken from a blank with eight. No cell was tested for whether bonds still join the silica to the hafnia.", "check_against_measurements": "At this dose the method failed its check. With La, Al and Y, mean shifts from the blank were 0.165 V off, where predicting no shift gives 0.166, though the three came out in the measured order. From the stack with no layer, which wasn't the check's zero, they were 0.05 V off. The measured values were interpolated or scaled from other doses, and the other elements and quantities are unchecked at this one. No measured shift was compared for Be. No measured shift was compared for P.", "limits": "There is no silicon channel, gate metal or fixed charge, and the layer was put at the interface by hand. The potentials have no explicit long-range electrostatics. PET-MAD's energies favour large dipoles more than r²SCAN's do, so it probably exaggerates differences between layers. The slab's free faces can set its gap. The melt's height is fixed by an assumed volume for each oxide, which the added thickness mostly repeats.", "note": "This is one small glass. Its step scatters from glass to glass by 0.6 to 1.2 V, depending on the layer, so only the mean of many is a prediction. A state's shares are as the DFT code divides it among the atoms, and another division would give other shares.", "zero_of_the_shifts": "The blank only adds HfO₂ to HfO₂, which should shift nothing, yet its vacuum step lies 0.21 ± 0.05 V from that of the stack with no layer, for an unknown cause. So the zero of these shifts is unsure by about that much, and those from the blank were mostly more negative than the measured ones. This layer's mean shift is negative from the blank and positive from the stack with no layer, so the calculation doesn't show which way it moves a threshold.", "threshold_shift_of_all_cells_V": {"mean": -0.17, "standard_error": 0.089, "cells": 127, "mean_from_the_stack_with_no_layer": 0.041}, "r2SCAN": {"vacuum_step_hafnia_less_silica_eV": -1.943, "slab_gap_eV": 3.957, "highest_filled_state_shares": {"O": 0.94, "Si": 0.0, "Hf": 0.05, "Be": 0.0, "P": 0.01}, "lowest_empty_state_shares": {"O": 0.39, "Si": 0.0, "Hf": 0.61, "Be": 0.0, "P": 0.0}, "threshold_shift_V": 0.541, "largest_force_left_eV_per_angstrom": 0.057, "dopants": {"Be": {"effective_coordination_number": 3.3, "oxygen_bond_angstrom": 1.603, "share_of_its_oxygens_on_Si": 0.57, "share_of_its_oxygens_on_Hf": 0.57}, "P": {"effective_coordination_number": 3.9, "oxygen_bond_angstrom": 1.538, "share_of_its_oxygens_on_Si": 0.12, "share_of_its_oxygens_on_Hf": 0.88}}, "Si_O_Si_bridges": 43, "oxygens_on_one_Si": 10, "O_O_bonds": 0}, "structure_from_the_learned_potentials": {"cell_angstrom": [10.5, 10.5, 28.0], "elements": "O O O Si O Si Si Si Si O O O Si O O Si O O Si O Si O O Si O Si O Si O Si O O O O O Si O O Si O Si O O O O O O Si O O O O O O O Si O Si Si Si Si O Si O O O O O Si O O O O Hf O Hf Hf O O O O O O O O O Hf Hf O O O Hf O Hf O O O O Hf O Hf O O O Hf O Hf Hf O O O O Hf Hf Hf O Hf Hf O Hf O O O Hf Hf Hf O O O Hf O Hf O O O O O O O O Hf O O O Be O O O P O O O P O Be", "tags": "10100111100101111100001100001000111111010101001000010001111010110101010022122122122221112121112222212211211121221221111211112212122111212111122211111111111", "positions_angstrom": [[3.048, 5.337, 10.26], [8.64, 5.703, 7.739], [2.214, 9.813, 9.363], [5.654, 4.928, 6.929], [6.681, 10.021, 9.038], [6.004, 0.993, 9.34], [0.931, 4.282, 12.277], [2.216, 7.047, 13.519], [1.722, 4.888, 9.472], [6.353, 4.644, 8.376], [8.553, 8.902, 7.621], [1.424, 2.749, 12.476], [1.719, 0.686, 8.72], [6.834, 2.116, 10.144], [6.603, 9.918, 16.877], [9.256, 0.156, 11.397], [4.754, 0.808, 10.376], [8.849, 1.73, 11.562], [2.967, 1.622, 6.151], [2.766, 3.223, 5.84], [8.082, 9.222, 9.118], [2.188, 3.916, 8.209], [7.967, 7.916, 10.061], [1.431, 1.352, 11.617], [8.873, 7.211, 5.592], [7.969, 4.474, 8.586], [9.904, 9.843, 5.58], [2.728, 4.519, 6.793], [10.19, 4.527, 13.24], [0.227, 0.651, 6.121], [0.451, 7.987, 6.961], [4.494, 1.259, 5.657], [7.434, 3.711, 12.415], [9.17, 10.226, 9.831], [8.37, 4.188, 10.122], [2.715, 8.308, 9.6], [1.399, 1.639, 10.008], [8.55, 6.791, 12.443], [8.563, 2.838, 6.198], [0.277, 0.245, 11.969], [8.208, 5.837, 6.168], [5.096, 1.629, 13.029], [2.876, 1.287, 7.745], [4.254, 2.777, 15.275], [8.455, 3.114, 7.812], [5.592, 3.574, 6.064], [1.977, 5.548, 12.815], [9.53, 8.482, 6.407], [0.432, 0.506, 7.736], [6.58, 5.996, 6.121], [1.726, 0.815, 5.459], [1.823, 7.602, 10.736], [4.114, 5.325, 7.055], [0.811, 6.047, 8.748], [7.326, 1.817, 5.783], [7.79, 7.976, 11.686], [4.784, 9.652, 12.453], [4.392, 0.638, 11.959], [4.73, 8.228, 11.74], [1.43, 6.865, 7.496], [5.159, 1.522, 14.677], [1.761, 5.754, 6.344], [7.862, 2.93, 11.074], [0.713, 4.404, 10.682], [8.563, 4.352, 5.512], [2.804, 7.599, 14.887], [5.712, 1.647, 7.896], [4.259, 8.295, 10.197], [5.797, 2.002, 6.325], [8.336, 9.492, 12.139], [2.737, 7.598, 8.126], [9.898, 2.016, 5.817], [8.235, 2.99, 20.728], [9.709, 9.989, 22.112], [4.294, 0.969, 18.614], [9.71, 2.989, 22.113], [1.871, 8.238, 21.009], [4.398, 4.836, 18.065], [0.504, 4.737, 22.48], [2.984, 6.488, 20.725], [1.668, 4.837, 18.917], [5.705, 6.49, 20.531], [8.563, 1.24, 22.541], [3.312, 4.739, 22.539], [8.233, 6.492, 20.729], [6.67, 6.284, 16.69], [4.899, 2.815, 18.592], [0.778, 9.811, 17.994], [0.504, 8.239, 22.483], [8.924, 4.824, 15.492], [5.704, 9.989, 20.532], [5.457, 9.927, 18.528], [4.439, 5.664, 15.624], [8.051, 4.379, 17.299], [0.458, 2.988, 20.525], [5.753, 1.238, 22.488], [2.987, 2.989, 20.724], [8.564, 8.241, 22.541], [4.458, 2.988, 22.115], [6.89, 1.055, 18.887], [7.122, 1.24, 21.016], [3.311, 1.24, 22.538], [1.668, 8.151, 18.884], [4.428, 0.134, 15.131], [7.123, 4.74, 21.015], [6.694, 1.546, 15.219], [5.515, 6.445, 18.472], [3.781, 8.993, 15.94], [0.455, 9.988, 20.526], [7.003, 5.058, 18.93], [0.456, 6.489, 20.526], [8.565, 4.742, 22.54], [8.152, 8.589, 17.13], [7.12, 8.24, 21.018], [1.874, 4.737, 21.009], [9.154, 10.312, 17.239], [0.503, 6.504, 18.479], [3.244, 4.084, 16.285], [5.53, 7.881, 15.16], [4.455, 9.988, 22.116], [2.524, 9.929, 17.104], [3.548, 7.277, 12.48], [1.031, 1.214, 18.693], [8.302, 5.126, 13.452], [1.872, 1.239, 21.009], [9.709, 6.489, 22.112], [9.753, 4.916, 18.196], [5.753, 4.738, 22.485], [2.908, 2.882, 17.769], [4.456, 6.488, 22.115], [5.708, 2.988, 20.531], [7.642, 1.271, 16.989], [6.518, 5.695, 14.275], [9.666, 7.974, 18.229], [3.311, 8.239, 22.537], [4.537, 8.177, 17.762], [0.504, 1.24, 22.48], [6.458, 3.048, 17.321], [0.483, 6.452, 16.125], [1.155, 3.984, 16.198], [0.728, 3.136, 18.167], [2.983, 9.989, 20.725], [8.232, 9.99, 20.728], [5.752, 8.239, 22.49], [10.481, 4.926, 15.735], [8.998, 7.784, 15.347], [9.16, 2.627, 17.357], [2.798, 0.665, 12.081], [0.041, 7.744, 15.302], [0.592, 7.515, 13.833], [0.593, 8.968, 15.961], [6.205, 7.644, 11.934], [5.751, 6.401, 15.354], [6.916, 8.184, 18.843], [2.686, 6.415, 11.231]]}, "structure_after_r2SCAN": {"cell_angstrom": [10.5, 10.5, 28.0], "elements": "O O O Si O Si Si Si Si O O O Si O O Si O O Si O Si O O Si O Si O Si O Si O O O O O Si O O Si O Si O O O O O O Si O O O O O O O Si O Si Si Si Si O Si O O O O O Si O O O O Hf O Hf Hf O O O O O O O O O Hf Hf O O O Hf O Hf O O O O Hf O Hf O O O Hf O Hf Hf O O O O Hf Hf Hf O Hf Hf O Hf O O O Hf Hf Hf O O O Hf O Hf O O O O O O O O Hf O O O Be O O O P O O O P O Be", "tags": "10100111100101111100001100001000111111010101001000010001111010110101010022122122122221112121112222212211211121221221111211112212122111212111122211111111111", "positions_angstrom": [[3.126, 5.246, 10.159], [8.64, 5.703, 7.739], [2.196, 9.807, 9.387], [5.654, 4.928, 6.929], [6.681, 10.021, 9.038], [5.99, 0.978, 9.318], [1.034, 4.281, 12.316], [2.299, 7.01, 13.249], [1.725, 4.88, 9.464], [6.353, 4.644, 8.376], [8.553, 8.902, 7.621], [1.387, 2.713, 12.483], [1.719, 0.686, 8.72], [6.816, 2.059, 10.173], [6.698, 9.752, 16.481], [9.311, 0.108, 11.373], [4.693, 0.744, 10.266], [8.91, 1.679, 11.508], [2.967, 1.622, 6.151], [2.766, 3.223, 5.84], [8.082, 9.222, 9.118], [2.188, 3.916, 8.209], [8.018, 7.881, 9.993], [1.44, 1.332, 11.608], [8.873, 7.211, 5.592], [7.969, 4.474, 8.586], [9.904, 9.843, 5.58], [2.728, 4.519, 6.793], [10.348, 4.577, 13.387], [0.227, 0.651, 6.121], [0.451, 7.987, 6.961], [4.494, 1.259, 5.657], [7.53, 3.61, 12.409], [9.196, 10.202, 9.81], [8.379, 4.141, 10.111], [2.758, 8.323, 9.582], [1.396, 1.643, 10.005], [8.65, 6.685, 12.265], [8.563, 2.838, 6.198], [0.324, 0.192, 11.953], [8.208, 5.837, 6.168], [5.214, 1.609, 12.795], [2.876, 1.287, 7.745], [4.484, 2.856, 15.008], [8.455, 3.114, 7.812], [5.592, 3.574, 6.064], [2.156, 5.398, 12.876], [9.53, 8.482, 6.407], [0.432, 0.506, 7.736], [6.58, 5.996, 6.121], [1.726, 0.815, 5.459], [1.972, 7.546, 10.777], [4.114, 5.325, 7.055], [0.811, 6.047, 8.748], [7.326, 1.817, 5.783], [7.899, 7.927, 11.612], [4.736, 9.598, 12.368], [4.394, 0.596, 11.852], [4.835, 8.183, 11.652], [1.43, 6.865, 7.496], [5.323, 1.552, 14.435], [1.761, 5.754, 6.344], [7.896, 2.858, 11.038], [0.753, 4.46, 10.738], [8.563, 4.352, 5.512], [2.826, 7.767, 14.534], [5.712, 1.647, 7.896], [4.329, 8.262, 10.11], [5.797, 2.002, 6.325], [8.426, 9.423, 12.116], [2.737, 7.598, 8.126], [9.898, 2.016, 5.817], [8.282, 2.808, 20.355], [9.756, 9.806, 21.74], [4.406, 0.816, 18.236], [9.758, 2.807, 21.74], [1.919, 8.056, 20.637], [4.438, 4.701, 17.676], [0.552, 4.555, 22.107], [3.032, 6.306, 20.352], [1.768, 4.672, 18.533], [5.753, 6.308, 20.158], [8.611, 1.058, 22.168], [3.36, 4.557, 22.166], [8.28, 6.31, 20.356], [6.667, 6.3, 16.338], [4.911, 2.683, 18.214], [0.808, 9.652, 17.655], [0.551, 8.057, 22.11], [8.89, 4.679, 15.303], [5.752, 9.807, 20.159], [5.589, 9.786, 18.165], [4.383, 5.725, 15.344], [8.169, 4.148, 17.08], [0.505, 2.806, 20.152], [5.8, 1.056, 22.115], [3.034, 2.807, 20.352], [8.611, 8.059, 22.169], [4.506, 2.806, 21.742], [7.056, 0.793, 18.55], [7.169, 1.058, 20.644], [3.358, 1.058, 22.165], [1.67, 7.964, 18.505], [4.536, 0.23, 14.951], [7.17, 4.558, 20.642], [6.875, 1.491, 14.896], [5.528, 6.329, 18.104], [3.869, 9.029, 15.618], [0.503, 9.806, 20.153], [7.009, 4.925, 18.561], [0.503, 6.307, 20.153], [8.612, 4.559, 22.167], [8.188, 8.351, 16.748], [7.167, 8.058, 20.645], [1.921, 4.555, 20.637], [9.229, 10.073, 16.937], [0.558, 6.29, 18.073], [3.263, 4.033, 15.952], [5.555, 7.867, 14.753], [4.503, 9.806, 21.743], [2.507, 9.841, 16.729], [3.772, 7.071, 12.325], [1.108, 1.046, 18.372], [8.304, 5.102, 13.358], [1.92, 1.057, 20.636], [9.756, 6.307, 21.74], [9.82, 4.66, 18.035], [5.8, 4.556, 22.112], [2.964, 2.725, 17.36], [4.503, 6.305, 21.742], [5.755, 2.806, 20.158], [7.775, 1.066, 16.659], [6.46, 5.626, 13.966], [9.616, 7.636, 17.862], [3.358, 8.057, 22.164], [4.579, 8.092, 17.411], [0.551, 1.058, 22.108], [6.572, 2.817, 17.089], [0.539, 6.244, 15.714], [1.181, 3.813, 15.827], [0.8, 2.953, 17.795], [3.031, 9.807, 20.352], [8.28, 9.808, 20.356], [5.799, 8.057, 22.117], [10.539, 4.672, 15.083], [9.026, 7.541, 14.943], [9.291, 2.413, 17.029], [2.818, 0.686, 12.075], [0.077, 7.551, 14.949], [0.652, 7.42, 13.483], [0.549, 8.764, 15.672], [6.318, 7.664, 11.865], [5.72, 6.398, 15.03], [6.953, 8.023, 18.492], [3.0, 6.398, 11.041]]}, "run_times": ["melt and quench of 2 cells with the learned potential PET-MAD, 64 runs (155 atoms): 3,953 to 5,178 s each on 4 vCPUs (AMD EPYC).", "r²SCAN relaxation, 128 runs (155 atoms): 99 to 904 s each on 16 vCPUs (AMD EPYC, Intel Xeon).", "HSE06 single point, 3 runs (155 atoms): 358 to 512 s each on 16 vCPUs (AMD EPYC)."]}